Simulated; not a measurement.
{"formula": "Mg3In2S6", "space_group": "P3m1", "property": "phonon spectrum", "method": {"name": "harmonic phonons by finite displacements in r²SCAN+rVV10", "program": "Our DFT code for the forces and phonopy 4.13 for the interpolation, with our own scripts for the force constants and sums", "known_error": "In our tests of r²SCAN, 11 of 136 crystals with a measured structure had an imaginary mode, and in 7 crystals whose lowest mode was at 20i to 73i cm⁻¹, VASP's lay within 9 cm⁻¹ of it."}, "notes": ["The force constants are from frozen waves at 4 distinct wavevectors, on a superlattice that is at least 8 Å across.", "The LO–TO splitting is from Born charges and ε∞ found by perturbation theory in our DFT code with r²SCAN.", "The optical frequencies at Γ are without the shift of the longitudinal modes.", "The zone's boundary is listed only where a wave doubles the cell.", "The dispersion's lines are in the reciprocal axes of the conventional cell, and run from Γ up to the wave that doubles the primitive cell. A point with * is interpolated, which is least sure for the lowest branches, and can make a real mode imaginary. At ζ = 0 the longitudinal modes have their shift for that direction. On a superlattice under 10 Å across, a low mode with * can be off by half or more, as one was in our test of HfVGe. A mode with * that lies below the lowest calculated one may be the interpolation's own error.", "A negative frequency is an imaginary one.", "The remaining notes are on the crystal's structure and ground state.", "The gap in r²SCAN+rVV10 is typically 20 to 30% too narrow, by our tests."], "caution": "Some of these results are doubtful; see the notes after them.", "values": {"has_imaginary_modes": true, "most_imaginary_frequency_cm-1": -50, "most_imaginary_at": "M", "highest_frequency_cm-1": 427, "optical_frequencies_at_gamma_cm-1": [32, 32, 58, 58, 71, 71, 81, 90, 102, 102, 163, 166, 166, 193, 193, 209, 221, 265, 302, 316, 316, 335, 349, 349, 353, 354, 354, 368, 368, 419], "highest_longitudinal_frequency_at_gamma_cm-1": 427, "frequencies_at_zone_boundary_cm-1": {"M": [-50, 45, 65, 73, 94, 99, 106, 111, 118, 129, 153, 160, 177, 202, 211, 221, 224, 244, 261, 269, 282, 296, 311, 312, 317, 323, 330, 344, 349, 350, 369, 378, 379], "L": [-50, 45, 65, 73, 93, 98, 107, 109, 123, 129, 151, 160, 178, 202, 211, 221, 224, 243, 260, 270, 283, 296, 311, 312, 317, 323, 330, 344, 349, 350, 369, 378, 379], "A": [20, 20, 22, 22, 40, 56, 60, 60, 71, 71, 102, 102, 115, 166, 166, 173, 193, 193, 212, 223, 269, 316, 316, 318, 349, 349, 353, 354, 354, 368, 368, 383, 427]}, "dispersion_cm-1": {"(ζ, 0, 0)": {"ζ = 0": [0, 0, 0, 32, 32, 58, 58, 71, 72, 81, 90, 102, 102, 163, 166, 176, 193, 209, 212, 221, 265, 302, 316, 324, 335, 349, 350, 353, 354, 365, 368, 405, 419], "ζ = 1/4*": [-51, 33, 54, 55, 62, 82, 90, 92, 115, 116, 140, 161, 165, 174, 197, 200, 208, 208, 211, 236, 252, 287, 309, 314, 321, 338, 346, 352, 356, 373, 378, 388, 397], "ζ = 1/3*": [-52, 40, 59, 64, 79, 92, 99, 103, 117, 123, 154, 160, 175, 193, 204, 212, 214, 226, 235, 247, 263, 282, 308, 313, 319, 330, 345, 349, 351, 372, 375, 377, 389], "ζ = 1/2": [-50, 45, 65, 73, 94, 99, 106, 111, 118, 129, 153, 160, 177, 202, 211, 221, 224, 244, 261, 269, 282, 296, 311, 312, 317, 323, 330, 344, 349, 350, 369, 378, 379]}, "(ζ, ζ, 0)": {"ζ = 0": [0, 0, 0, 32, 32, 58, 58, 71, 72, 81, 90, 102, 102, 163, 166, 176, 193, 209, 212, 221, 265, 302, 316, 324, 335, 349, 350, 353, 354, 365, 368, 405, 419], "ζ = 5/24*": [-57, 55, 65, 77, 82, 103, 111, 123, 128, 150, 151, 170, 177, 191, 194, 210, 221, 228, 232, 246, 261, 280, 307, 317, 318, 325, 341, 351, 358, 365, 371, 376, 385], "ζ = 1/3*": [-53, 56, 79, 100, 100, 110, 115, 147, 162, 170, 172, 182, 186, 201, 202, 220, 225, 243, 253, 269, 272, 287, 291, 299, 314, 322, 324, 329, 357, 365, 366, 366, 385], "ζ = 1/2": [-50, 45, 65, 73, 94, 99, 106, 111, 118, 129, 153, 160, 177, 202, 211, 221, 224, 244, 261, 269, 282, 296, 311, 312, 317, 323, 330, 344, 349, 350, 369, 378, 379]}, "(0, 0, ζ)": {"ζ = 0": [0, 0, 0, 32, 32, 58, 58, 71, 71, 82, 102, 102, 103, 166, 166, 177, 193, 193, 212, 222, 269, 316, 316, 319, 349, 349, 352, 354, 354, 368, 368, 384, 427], "ζ = 1/4*": [11, 11, 23, 29, 29, 59, 59, 71, 71, 71, 102, 102, 110, 166, 166, 175, 193, 193, 212, 222, 269, 316, 316, 319, 349, 349, 353, 354, 354, 368, 368, 384, 427], "ζ = 1/2": [20, 20, 22, 22, 40, 56, 60, 60, 71, 71, 102, 102, 115, 166, 166, 173, 193, 193, 212, 223, 269, 316, 316, 318, 349, 349, 353, 354, 354, 368, 368, 383, 427]}}, "density_of_states": {"bin_width_cm-1": 25, "percent_of_modes": [0, 2, 7, 6, 8, 4, 7, 6, 9, 5, 4, 4, 10, 7, 10, 6, 1, 0], "percent_imaginary": 3.0}, "mean_frequency_cm-1": null, "zero_point_energy_meV_per_atom": null, "vibrational_entropy_J_per_K_mol_atoms": null, "isochoric_heat_capacity_J_per_K_mol_atoms": null}, "structure": {"cell": {"a": 4.072, "c": 17.593}, "sites": [["Mg", "1a", 0, 0, 0], ["Mg", "1a", 0, 0, 0.3952], ["Mg", "1b", "1/3", "2/3", 0.5726], ["In", "1b", "1/3", "2/3", 0.1909], ["In", "1c", "2/3", "1/3", 0.7864], ["S", "1a", 0, 0, 0.2218], ["S", "1a", 0, 0, 0.5363], ["S", "1a", 0, 0, 0.8636], ["S", "1b", "1/3", "2/3", 0.0452], ["S", "1b", "1/3", "2/3", 0.3572], ["S", "1b", "1/3", "2/3", 0.7146]], "relaxed_in": "r²SCAN+rVV10", "starting_structure": "a calculated one from the Alexandria database"}, "ground_state": {"method": "r²SCAN+rVV10", "program": "our DFT code", "energy_above_hull_meV_per_atom": 106, "magnetic_order": "none"}, "notes_on_the_results": {"notes": ["There are imaginary modes at 2 of the 4 wavevectors that were calculated. The lowest calculated mode is 50i cm⁻¹ at M. It has 80% of its kinetic energy on In and 17% on S, and moves the atoms mostly along c. In moves furthest. So the crystal would distort at 0 K, unless zero-point motion prevents it. Heat can make such a structure stable, which harmonic phonons can't show.", "The sums over the modes don't count as values, since they need every mode to be real. With every imaginary mode, which is 3.0% of all, taken as a real one of the same size, the sums over the zone give a mean frequency of 219 cm⁻¹, a zero-point energy of 40.7 meV per atom, and at 298 K an entropy of 29.3 and a heat capacity of 22.3 J/(K·mol of atoms)."]}, "run_times": {"this_property": ["Our DFT code, r²SCAN+rVV10 single point (11 atoms, 128 k-points): 32 s on 4 vCPUs (Intel Xeon).", "Our DFT code, r²SCAN+rVV10 single point, 77 runs: from 8 s (11 atoms, 128 k-points) to 41 s (22 atoms, 64 k-points) on 16 vCPUs (Intel Xeon), summing to 29 min.", "Our DFT code, r²SCAN DFPT permittivity and Born charges with their ground state (11 atoms, 98 k-points, further k-points of its own for the field's response): 40 s on 16 vCPUs (Intel Xeon).", "phonopy, phonon spectrum and thermal properties from given force constants (11 atoms): 2 s on 4 vCPUs (AMD EPYC).", "phonopy, phonon density of states from given force constants (11 atoms): 2 s on 4 vCPUs (AMD EPYC).", "phonopy, phonon dispersion from given force constants (11 atoms): 2 s on 4 vCPUs (AMD EPYC).", "Together these used 7.9 vCPU-hours."]}}